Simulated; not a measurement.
{"formula": "SrMg2Al2N4", "space_group": "Cm", "property": "relaxed structure and formation energy", "method": {"name": "r²SCAN", "program": "dft", "known_error": "On compounds other than oxides and halides in our tests, it missed measured formation enthalpies by 0.06 eV per atom and volumes by 1.6% on average. Its competing phases and elements may have used any of our builds. Put on one zero, their energies agreed within 0.13 meV per atom in nine of ten, but about one magnetic run in fifty ended in another state."}, "notes": ["A learned potential took the relaxation's first steps, and DFT finished it. No distortion of lower symmetry was looked for, except any that an order of spins or orbitals brings, so the crystal may be unstable against one.", "The hull is built from a list of measured and predicted phases of these elements, in the same method. Most of those were relaxed by a learned potential and then loosely by DFT, which in a few left the potential's cell as it was.", "A label such as Mg1 counts that element's sites, in the structure's order.", "The formation energy is relative to fcc Sr (ferromagnetic in r²SCAN, unlike the real metal; the moments lower that metal by about 8 meV per Sr atom), hcp Mg, fcc Al and N₂ molecules.", "The gap in r²SCAN is typically 20 to 30% too narrow, by our tests."], "values": {"formation_energy_eV_per_atom": -1.256, "energy_above_hull_meV_per_atom": 14, "cohesive_energy_eV_per_atom": 4.76, "band_gap_eV": 3.09, "gap_is_direct": false, "least_direct_gap_eV": 3.22, "density_g_per_cm3": 3.69, "volume_Å3_per_atom": 12.31, "magnetic_order": "none", "dimensions_of_bonding": 3, "is_polar": true, "nearest_neighbours_Å": {"Al–N": 1.88, "Mg–N": 2.02, "Sr–N": 2.67}, "neighbours": {"Sr": "8 N at 2.67 to 3.04 Å [SrN₈ cube]", "Mg1": "4 N (1 at 2.04, 2 at 2.05 and 1 at 2.15 Å) [MgN₄, with angles of 90, 102, 108 and 125°]", "Mg2": "4 N (1 at 2.02, 2 at 2.03 and 1 at 2.28 Å) [MgN₄, with angles of 88, 110, 114 and 122°]", "Al1 and Al2": "4 N at 1.88 to 1.96 Å [AlN₄ tetrahedron, angles 100 to 118°]", "N1": "1 Al at 1.90 Å, 3 Mg (2 at 2.03 and 1 at 2.04 Å) and 2 Sr at 2.67 Å", "N2": "2 Al at 1.93 Å, 2 Mg at 2.02 and 2.15 Å and 2 Sr at 2.90 Å", "N3": "2 Al at 1.88 and 1.96 Å, 2 Mg at 2.05 Å and 2 Sr at 2.75 Å", "N4": "3 Al (1 at 1.90 and 2 at 1.96 Å), 1 Mg at 2.28 Å and 2 Sr at 3.04 Å"}, "shortest_distances_of_other_pairs_Å": {"Mg–Al": 2.73, "Mg–Mg": 3.03, "Sr–Al": 3.17, "Al–Al": 3.22, "Sr–Mg": 3.25, "Sr–Sr": 3.32}, "lowest_mixture_of_other_formulas": [{"formula": "Sr3Al3N5", "space_group": "P-1", "share_of_atoms": 0.407, "formation_energy_eV_per_atom": -1.292, "structure_is_from": "the Materials Project"}, {"formula": "Mg3N2", "space_group": "Ia-3", "share_of_atoms": 0.37, "formation_energy_eV_per_atom": -0.922, "structure_is_from": "the Materials Project"}, {"formula": "AlN", "space_group": "P6_3mc", "share_of_atoms": 0.222, "formation_energy_eV_per_atom": -1.631, "structure_is_from": "the Materials Project"}], "energy_above_that_mixture_meV_per_atom": -26}, "structure": {"cell": {"a": 11.489, "b": 3.316, "c": 8.168, "beta": 134.59}, "sites": [["Sr", "2a", 0, 0, 0], ["Mg", "2a", 0.1788, 0, 0.5511], ["Mg", "2a", 0.6438, 0, 0.8252], ["Al", "2a", 0.3765, 0, 0.1855], ["Al", "2a", 0.8151, 0, 0.4577], ["N", "2a", 0.2653, 0, 0.871], ["N", "2a", 0.4005, 0, 0.6285], ["N", "2a", 0.5988, 0, 0.347], ["N", "2a", 0.7996, 0, 0.2108]], "relaxed_in": "r²SCAN", "before_relaxation": {"source": "a calculated one, made by putting other elements into a structure from the Materials Project or the Crystallography Open Database and relaxing it with the learned potential PET-OMat", "space_group": "Cm", "cell": {"a": 11.606, "b": 3.337, "c": 8.233, "beta": 134.71}, "sites": [["Sr", "2a", 0, 0, 0], ["Mg", "2a", 0.1795, 0, 0.5508], ["Mg", "2a", 0.6444, 0, 0.8249], ["Al", "2a", 0.3784, 0, 0.1863], ["Al", "2a", 0.8163, 0, 0.4574], ["N", "2a", 0.2667, 0, 0.8713], ["N", "2a", 0.4015, 0, 0.6285], ["N", "2a", 0.6, 0, 0.346], ["N", "2a", 0.8035, 0, 0.2135]]}}, "notes_on_the_results": {"notes": ["Through its 8 N, Sr shares faces with 2 Sr, edges with 6 Mg and 6 Al, and corners with 4 Mg and 4 Al. Through its 4 N, each Mg shares edges with 3 Sr and 2 Al, and corners with 2 Sr, 5 Mg (Mg–N–Mg 96 to 158°) and 3 Al. Through its 4 N, each Al shares edges with 3 Sr and 2 Mg, and corners with 2 Sr, 3 Mg and 5 Al (Al–N–Al 114 to 169°).", "The crystal lies 14 meV per atom above another structure of this formula, one from our own calculations in space group P4/m. That structure has a formation energy of −1.270 eV per atom and 12.3 Å³ per atom, and is listed with 18 atoms in its primitive cell. On its own mesh of k-points, that structure's gap is 3.0 eV in r²SCAN.", "The relaxed crystal is itself among the listed phases, one built by analogy with a form of SrMg₂Ga₂N₄.", "No moments survive from a start with parallel spins.", "The band gap is indirect, from a point near k = (0, 0.17, 0) to Γ. The least direct gap lies at Γ. Here k is in the reciprocal axes of the conventional cell."]}, "run_times": {"relaxation_and_ground_state": ["r²SCAN single point, 2 runs (9 atoms): 12 s (81 k-points, spin-polarised) and 27 s (375 k-points) on 4 vCPUs (Intel Xeon).", "r²SCAN relaxation (9 atoms, 81 k-points, 5 steps): 6 s on 4 vCPUs (Intel Xeon 6975P-C).", "r²SCAN single point with band energies, 3 runs (9 atoms, 81 k-points): from 8 s (bands at 30 k-points) to 15 s (bands at 169 k-points) on 4 vCPUs (AMD EPYC), summing to 32 s.", "Together these used 5.1 vCPU-minutes."]}}